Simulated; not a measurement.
{"formula": "Na3Pu2SbTe6", "space_group": "C2/m", "property": "magnetic ground state among collinear orders", "method": {"name": "r²SCAN+rVV10", "program": "dft", "known_error": "On compounds of Ce, Yb and the actinides in our tests, it told rightly whether a magnet has a net moment or is an antiferromagnet in 29 of 41, and gave moments to 30 of 43 that have no magnetic order. Its competing phases and elements may have used any of our builds. Put on one zero, their energies agreed within 0.13 meV per atom in nine of ten, but about one magnetic run in fifty ended in another state."}, "notes": ["The moments are spins alone, and a site's is that within a sphere whose radius is about 0.4 of its atom's shortest bond.", "A label such as Te1 counts that element's sites, in the structure's order.", "A partly filled 5f shell has several states in r²SCAN, and a calculation can end in one that is up to 0.1 eV per atom above the lowest, with another gap and another ranking of the magnetic orders.", "The moments on plutonium are the spins alone, without the orbital moment, which opposes the spin and is usually as large or larger. The real moments on plutonium, and their order, may be quite different, or they may vanish. With five 5f electrons plutonium's real moment is about 1 μB at most, and with six it is zero, so a larger spin here doesn't mean a larger real moment.", "Spin–orbit coupling, which is left out, splits the 5f bands of plutonium, and may change the band gap markedly.", "With moments on an open 5f shell, the gap in r²SCAN+rVV10 was typically one to two thirds of HSE06's in our tests, both without spin–orbit coupling, which may narrow them."], "caution": "Some of these results are doubtful; see the notes after them.", "structure": {"cell": {"a": 7.773, "b": 13.451, "c": 7.801, "beta": 109.34}, "sites": [["Na", "2a", 0, 0, 0], ["Na", "4g", 0, 0.3349, 0], ["Pu", "4h", 0, 0.1668, 0.5], ["Sb", "2d", 0, 0.5, 0.5], ["Te", "4i", 0.2517, 0, 0.7363], ["Te", "8j", 0.243, 0.3366, 0.7376]], "relaxed_in": "r²SCAN+rVV10", "starting_structure": "a calculated one from the Alexandria database"}, "values": {"magnetic_order": "ferrimagnetic", "kind_of_order_is_decided_in_this_method": true, "net_moment_μB_per_formula_unit": 0.0, "site_moments_μB": {"Pu": [4.98, -4.98], "Te1": [0.06, -0.06], "Te2": [0.06, -0.06]}}, "ground_state": {"method": "r²SCAN+rVV10", "program": "dft", "energy_above_hull_meV_per_atom": 2}, "notes_on_the_results": {"notes": ["By their coarse meshes of k-points, the list's energies can be several meV off.", "Its opposed Pu moments are equal, as in an antiferromagnet, and it counts as ferrimagnetic only because the cell that was calculated lacks the symmetry that relates their sites in the structure that is given. Spins are parallel out to 7.77 Å, and opposed in half of the Pu–Pu pairs at 7.80 Å and in none at 8.97 Å.", "This is the lowest state found from 13 collinear starts. The list's distances and energies, per Pu, are from rougher runs with fewer k-points, on the structure relaxed from parallel spins. With the two compared states relaxed and with the full k-points, this state lies 18.7 meV per Pu below parallel spins. The list leaves out further states, from +2.0 up.", "In its magnetic order, a distortion shifts atoms by up to 0.03 Å, which is averaged out in the structure that is given.", "A further run with spin–orbit coupling didn't finish."]}}